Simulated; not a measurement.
{"formula": "Na3Pb2PaSe6", "space_group": "C2/m", "property": "electric field gradients and quadrupole couplings", "method": {"name": "r²SCAN+rVV10", "program": "dft", "known_error": "In our tests on 74 crystals, 83 quadrupole couplings of various elements lay typically 10% from the measured ones, and within 25% four times in five, though small ones can be far off."}, "notes": ["The gradients are for atoms at rest. Vzz is the tensor's principal value of largest size. A coupling is the size of eQVzz/h, for the isotope's tabulated quadrupole moment Q (Stone, IAEA, INDC(NDS)-0833, 2021). A site's number counts its element's sites in the structure's order. The gradients are calculated with harder PAW data than usual, which can change the gradients at elements other than Pa by about a tenth.", "Spin–orbit coupling is left out, which can move the gradients at and beside Pb and Pa. In our tests it moved some heavy elements' by next to nothing, and Bi's in Bi₂Se₃ by over half.", "The remaining notes are on the crystal's structure and ground state.", "Few compounds of Pa have been made, so a missing competing phase is likelier than usual.", "Without spin–orbit coupling, the gap in r²SCAN+rVV10 of a compound of Pb, Bi or Po can be far wider than the real one, as it is in PbTe and Bi₂Te₃.", "With spin–orbit coupling a gap in r²SCAN+rVV10 is usually too narrow, so it needn't be nearer the real one than the gap without."], "caution": "Some of these results are doubtful; see the notes after them.", "structure": {"cell": {"a": 7.422, "b": 12.858, "c": 7.206, "beta": 110.29}, "sites": [["Na", "2a", 0, 0, 0], ["Na", "4g", 0, 0.3254, 0], ["Pb", "4h", 0, 0.1653, 0.5], ["Pa", "2d", 0, 0.5, 0.5], ["Se", "4i", 0.2739, 0, 0.7377], ["Se", "8j", 0.234, 0.3462, 0.7405]], "relaxed_in": "r²SCAN+rVV10", "starting_structure": "a calculated one from the Alexandria database"}, "values": {"sites": {"Na1": {"Vzz_1e21_V_per_m2": 0.77, "asymmetry": 0.41, "isotope": "23Na", "quadrupole_coupling_size_MHz": 1.94, "highest_NQR_line_MHz": 0.997}, "Na2": {"Vzz_1e21_V_per_m2": -0.33, "asymmetry": 0.52, "isotope": "23Na", "quadrupole_coupling_size_MHz": 0.839, "highest_NQR_line_MHz": 0.438}, "Pb": {"Vzz_1e21_V_per_m2": 0.98, "asymmetry": 0.85}, "Pa": {"Vzz_1e21_V_per_m2": 3.65, "asymmetry": 0.89, "Vzz_axis": "at 67° to its shortest bond (to Se)"}, "Se1": {"Vzz_1e21_V_per_m2": -7.65, "asymmetry": 0.04}, "Se2": {"Vzz_1e21_V_per_m2": -6.27, "asymmetry": 0.08}}}, "ground_state": {"method": "r²SCAN+rVV10", "program": "dft", "energy_above_hull_meV_per_atom": 0, "magnetic_order": "none"}, "notes_on_the_results": {"notes": ["Where the asymmetry is near 1, Vzz's sign and axis say little."]}, "run_times": {"this_property": ["r²SCAN+rVV10 single point with electric field gradients (12 atoms, 5×5×5 k-mesh, 800 eV cutoff): 37 s on 16 vCPUs (Intel Xeon)."]}}